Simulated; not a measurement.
{"formula": "Ba5PdSe4", "space_group": "I4/mmm", "property": "relaxed structure and formation energy", "method": {"name": "r²SCAN+rVV10", "program": "dft"}, "notes": ["A learned potential took the relaxation's first steps, and DFT finished it. No distortion of lower symmetry was looked for, except any that an order of spins or orbitals brings, so the crystal may be unstable against one.", "The hull is built from a list of measured and predicted phases of these elements, in the same method. Most of those were relaxed by a learned potential and then loosely by DFT, which in a few left the potential's cell as it was.", "In our tests the cohesive energies of 22 transition metals missed by 0.4 eV per atom on average, and a compound carries its elements' errors in proportion.", "A label such as Ba1 counts that element's sites, in the structure's order.", "The formation energy is relative to bcc Ba, fcc Pd (ferromagnetic in r²SCAN+rVV10, unlike the real metal; the moments lower that metal by about 10 meV per Pd atom) and trigonal Se.", "Our list of phases has no other structure of this formula, so none was compared."], "caution": "Some of these results are doubtful; see the notes after them.", "structure": {"cell": {"a": 4.653, "c": 32.87}, "sites": [["Ba", "2a", 0, 0, 0], ["Ba", "4e", 0, 0, 0.1998], ["Ba", "4e", 0, 0, 0.4013], ["Pd", "2b", 0, 0, 0.5], ["Se", "4e", 0, 0, 0.0997], ["Se", "4e", 0, 0, 0.3006]], "relaxed_in": "r²SCAN+rVV10", "before_relaxation": {"source": "a calculated one from the Alexandria database", "space_group": "I4/mmm", "cell": {"a": 4.714, "c": 33.338}, "sites": [["Ba", "2a", 0, 0, 0], ["Ba", "4e", 0, 0, 0.1999], ["Ba", "4e", 0, 0, 0.4007], ["Pd", "2b", 0, 0, 0.5], ["Se", "4e", 0, 0, 0.0999], ["Se", "4e", 0, 0, 0.3004]]}}, "values": {"formation_energy_eV_per_atom": -1.985, "energy_above_hull_meV_per_atom": 43, "cohesive_energy_eV_per_atom": 4.62, "band_gap_eV": 0.65, "gap_is_direct": true, "least_direct_gap_eV": 0.65, "density_g_per_cm3": 5.18, "volume_Å3_per_atom": 35.58, "magnetic_order": "none", "dimensions_of_bonding": 3, "is_polar": false, "nearest_neighbours_Å": {"Ba–Pd": 3.24, "Ba–Se": 3.28}, "neighbours": {"Ba1": "2 Se at 3.28 Å and 4 Pd at 3.29 Å", "Ba2": "6 Se (5 at 3.29 and 1 at 3.31 Å) [BaSe₆ octahedron]", "Ba3": "1 Pd at 3.24 Å and 5 Se (4 at 3.29 and 1 at 3.31 Å)", "Pd": "6 Ba (2 at 3.24 and 4 at 3.29 Å) [octahedron]", "Se1": "6 Ba (1 at 3.28 and 5 at 3.29 Å)", "Se2": "6 Ba (4 at 3.29 and 2 at 3.31 Å)"}, "lowest_mixture_of_other_formulas": [{"formula": "BaSe", "space_group": "Fm-3m", "share_of_atoms": 0.8, "formation_energy_eV_per_atom": -2.395, "structure_is_from": "the Materials Project"}, {"formula": "BaPd", "space_group": "P6_3/mmc", "share_of_atoms": 0.2, "formation_energy_eV_per_atom": -0.565, "structure_is_from": "the Materials Project"}], "energy_above_that_mixture_meV_per_atom": 43}, "notes_on_the_results": {"notes": ["With a gap as narrow as this crystal's, r²SCAN+rVV10 can put the wrong valley lowest, as it does in Ge.", "Through its 2 Se, Ba1 shares corners with 10 Ba (Ba–Se–Ba 89 to 180°). Through its 6 Se, Ba2 shares edges with 12 Ba, and corners with 6 Ba (Ba–Se–Ba 179 to 180°). Through its 5 Se, Ba3 shares edges with 8 Ba, and corners with 9 Ba (Ba–Se–Ba 89 to 180°). That count leaves out Pd.", "The relaxed crystal is itself among the listed phases, one from Alexandria.", "No moments survive from a start with parallel spins.", "The band gap is direct, at the zone-boundary point k = (0.5, 0, 0.5). Here k is in the reciprocal axes of the conventional cell.", "At its size, the gap in r²SCAN+rVV10 is typically 20 to 40% too narrow, by our tests, and can be under half the real one."], "on_the_method": {"known_error": "On compounds with a large volume per atom in our tests, it missed measured formation enthalpies by 0.06 eV per atom and volumes by 1.7% on average. Its competing phases and elements may have used any of our builds. Put on one zero, their energies agreed within 0.13 meV per atom in nine of ten, but about one magnetic run in fifty ended in another state."}}, "run_times": {"relaxation_and_ground_state": ["The learned potential PET-MAD, first guess at the structure, which DFT may not use (10 atoms): 11 s on 4 vCPUs (AMD EPYC).", "r²SCAN+rVV10 single point (10 atoms, 25 k-points, spin-polarised): 11 s on 4 vCPUs (AMD EPYC).", "r²SCAN+rVV10 relaxation (10 atoms, 25 k-points, 5 steps): 12 s on 4 vCPUs (AMD EPYC).", "r²SCAN+rVV10 relaxation (10 atoms, 128 k-points, 2 steps): 8 s on 16 vCPUs (AMD EPYC).", "r²SCAN+rVV10 single point with band energies (10 atoms, 81 k-points, bands at 54 k-points): 8 s on 16 vCPUs (AMD EPYC).", "r²SCAN+rVV10 single point with band energies (10 atoms, 81 k-points, bands at 17 k-points): 15 s on 4 vCPUs (AMD EPYC).", "Together these used 7.5 vCPU-minutes."]}}